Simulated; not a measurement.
{"formula": "Zn4P6ON12", "space_group": "I-43m", "property": "piezoelectric response", "method": {"name": "r²SCAN, from the Berry phases and stresses of strained cells, the Born charges and the vibrations at Γ, at 0 K", "program": "dft", "known_error": "In our tests of r²SCAN on three crystals like wurtzite, d₃₃ was 2 to 20% from the measured one, and a soft crystal's coefficients, or those whose electrons' and atoms' parts largely cancel, can be much further off."}, "notes": ["The coefficients are the independent ones of one domain, in Voigt's notation, with x along a and y in the plane of a and b. e is for a held strain, and d for a free crystal.", "The remaining notes are on the crystal's structure and ground state.", "The gap in r²SCAN is typically 20 to 30% too narrow, by our tests."], "caution": "Some of these results are doubtful; see the notes after them.", "structure": {"cell": {"a": 8.023}, "sites": [["Zn", "8c", 0.1483, 0.1483, 0.1483], ["P", "12d", 0.25, 0.5, 0], ["O", "2a", 0, 0, 0], ["N", "24g", 0.1374, 0.1374, 0.4015]], "relaxed_in": "r²SCAN", "starting_structure": "a calculated one from the Materials Project"}, "values": {"largest_longitudinal_e_C_per_m2": 0.11, "largest_longitudinal_d_pC_per_N": 0.5, "largest_shear_d_pC_per_N": 0.9, "size_of_hydrostatic_d_pC_per_N": 0.0, "largest_longitudinal_g_mV_m_per_N": 6.6, "largest_thickness_coupling_k2_percent": 0.0, "largest_shear_thickness_coupling_k2_percent": 0.1, "largest_clamped_film_e31f_C_per_m2": 0.09, "largest_harvesting_figure_GPa": 0.1, "e_C_per_m2": {"e14": 0.09}, "d_pC_per_N": {"d14": 0.9}, "elastic_constants_GPa": {"C11": 264, "C12": 122, "C44": 108}}, "ground_state": {"method": "r²SCAN", "program": "dft", "energy_above_hull_meV_per_atom": 0, "magnetic_order": "none"}, "notes_on_the_results": {"notes": ["The longitudinal e is largest in size along [111], at +0.11 C/m². Of that, −0.39 comes from the electrons with the atoms held, and +0.50 from the atoms' shifts, to which the vibration at 1027 cm⁻¹ (83% N and 17% P, by kinetic energy) gives +0.60.", "A plate's most nearly longitudinal thickness vibration has a coupling k² of under 0.1%, however the plate is cut. A shear thickness vibration's k² is up to 0.1%, with the normal along [110].", "In a film that its substrate holds in the plane, the transverse coefficient e₃₁,f, which is the charge on its faces for a stretch in the plane, is up to 0.09 C/m² in size, with the film's normal along [001]. The harvesting figure e₃₁,f²/ε is up to 0.1 GPa, with the normal along [001], where the film's relative permittivity is 8.6.", "In size, the largest longitudinal d is 0.5 pC/N, along [111]. The largest voltage coefficient g of a plate with electrodes on its faces, which is d over the free crystal's permittivity, both along its normal, is 6.6 mV m/N, along [111]. The largest shear coefficient of any cut is 0.9 pC/N in size, with the field along [001], and the shear in the plane normal to the field. The crystal isn't polar, so an equal pressure on all sides gives no polarisation.", "The electrons' and the atoms' parts largely cancel, so e and the figures that follow from it are rough."]}, "run_times": {"this_property": ["r²SCAN DFPT Γ-point phonons, permittivity and Born charges with their ground state (23 atoms, 32 k-points, 32-point k-mesh for the field's response in a reduced basis): 2.4 min on 16 vCPUs (AMD EPYC).", "r²SCAN single point with Berry-phase polarisation, 3 runs (23 atoms, 4×4×4 k-mesh): 16 to 50 s each on 4 vCPUs (AMD EPYC), summing to 95 s.", "Together these used 45 vCPU-minutes."]}}